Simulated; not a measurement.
{"formula": "LaCuPO", "space_group": "P4/nmm", "property": "Bader charges", "method": {"name": "r²SCAN, with Bader's analysis of the density", "program": "our DFT code", "known_error": "In our tests on over 100 crystals, our DFT code's and VASP's mean charges of an element differed by 0.01 e in the median, and by about 0.3 e at most, in perchlorates, where our DFT code's match a calculation with all the electrons."}, "notes": ["A Bader charge is not an oxidation state: in a salt it's usually smaller, and in an alloy it also counts how the atoms share the space.", "Our own script averages the atoms' charges, and gives any maximum of the density on a bond between two like atoms of a non-metal or metalloid to those atoms.", "Electrons between the atoms, as in an electride, count as an atom's unless the density has a maximum there.", "The remaining notes are on the crystal's structure and ground state.", "r²SCAN binds monovalent Cu in oxides too weakly against divalent Cu and the metal, by about 0.1 eV for each Cu atom in our test against measurement. So it makes Cu₂O unstable against CuO and Cu, though the real one is stable."], "structure": {"origin_choice": 2, "cell": {"a": 4.033, "c": 8.398}, "sites": [["La", "2c", 0.25, 0.25, 0.3519], ["Cu", "2a", 0.75, 0.25, 0], ["P", "2c", 0.25, 0.25, 0.8586], ["O", "2b", 0.75, 0.25, 0.5]], "relaxed_in": "r²SCAN", "starting_structure": "a calculated one from the Alexandria database"}, "values": {"mean_charges_e": {"La": 2.01, "Cu": 0.25, "P": -0.92, "O": -1.34}, "mean_basin_volumes_Å3": {"La": 19.2, "Cu": 12.9, "P": 23.0, "O": 13.1}}, "ground_state": {"method": "r²SCAN", "program": "our DFT code", "energy_above_hull_meV_per_atom": 30, "magnetic_order": "none"}, "run_times": {"this_property": ["Our DFT code, r²SCAN single point with Bader charges (8 atoms, 648 k-points): 20 s on 4 vCPUs (AMD EPYC)."]}}